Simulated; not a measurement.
{"formula": "TbBi2O4Br", "space_group": "P4/mmm", "property": "point defect", "of": {"defect": "Br on O's site"}, "method": {"name": "HSE06 supercell at one k-point, with the atoms held where r²SCAN left them after a search in PBEsol, and corrected for its size", "program": "VASP 6.6.1, with our DFT code for the band gap and the permittivities, and pydefect 0.10.1 for the correction"}, "notes": ["Charges from +1 to −1 were calculated, in a supercell of 64 atoms whose images lie 11.0 Å apart. There, at one mean-value k-point, away from Γ, VASP relaxed eight defect structures with PBEsol, and then, with r²SCAN, the best at each charge that the defect held. A relaxation stops, often at its first step in the second functional, once it is predicted to gain under 4 meV more in the first or 8 meV in the second, and that gain is counted. One that runs out of steps may have up to 50 meV left. The size correction (after Kumagai and Oba) uses a static permittivity of 16 to 28 by axis.", "Only the nearest neighbours are listed, so longer bonds may be left out.", "A shallow level's depth isn't the hybrid's own, since the model takes its mass and permittivity from the study in r²SCAN.", "The remaining notes are on the crystal's structure and ground state.", "Tb is calculated as trivalent, with its 4f electrons held in the core, so their moment and levels are left out. Its PAW file is pslibrary's, regenerated with an added f projector that was set by agreement with VASP.", "Tb's filled 4f level can really lie above the anions' bands, and narrow the gap greatly.", "The gap in r²SCAN is typically 20 to 30% too narrow, by our tests.", "With spin–orbit coupling a gap in r²SCAN is usually too narrow, so it needn't be nearer the real one than the gap without.", "The ground state's values with spin–orbit coupling are our DFT code's without it, plus the changes that VASP finds in r²SCAN, since our DFT code can't add it with our PAW files that hold 4f electrons in the core."], "caution": "Some of these results are doubtful; see the notes after them.", "structure": {"cell": {"a": 3.886, "c": 9.265}, "sites": [["Tb", "1a", 0, 0, 0], ["Bi", "2h", 0.5, 0.5, 0.2683], ["O", "4i", 0, 0.5, 0.1497], ["Br", "1b", 0, 0, 0.5]], "relaxed_in": "r²SCAN", "starting_structure": "a measured one from the Crystallography Open Database"}, "values": {"host_band_gap_eV": 2.27, "stable_charges": [1, 0], "transition_levels": [{"charges": "+1/0", "above_valence_band_eV": 2.27, "below_conduction_band_eV": 0.0, "kind": "shallow donor"}]}, "ground_state": {"method": "r²SCAN", "program": "our DFT code", "energy_above_hull_meV_per_atom": 0, "magnetic_order_without_4f_moments": "none"}, "notes_on_the_results": {"notes": ["VASP then ran HSE06 on two of the defect's structures and on the perfect cell, with the atoms held. Those are the states that were stable in r²SCAN or might become so, and the hybrid hasn't tested any other charge. The valence-band top is the perfect cell's highest level, moved by r²SCAN's step from its k-point to the true top, and the gap of 2.3 eV is HSE06's by our DFT code. These values leave out spin–orbit coupling, which narrows the ground state's gap by 0.18 eV. The 4f electrons of Tb are held in the core, so any band edge, level or trapping that they would bring is left out.", "As the Fermi level rises through the gap, the defect's charge goes from +1 to 0. (+1/0) is shallow: no deeper state of its electron was found, and a hydrogen-like model with a calculated band mass of 0.27 free-electron masses binds it by under 0.01 eV. No negative state was found to be stable in the gap.", "Counting from the valence-band top, the study from r²SCAN's energies, in the same gap, has (+1/0) shallow, under 0.01 eV from the conduction-band bottom by a hydrogen-like model.", "At a charge of +1, it has 2 Bi at 2.64 Å, 5 O at 2.83 to 3.17 Å and 2 Tb at 2.87 Å, where O had 2 Bi at 2.23 Å, 2 Tb at 2.39 Å and 5 O at 2.75 to 2.77 Å, and lies 0.5 Å off the site.", "In HSE06 some of the charge is in a band at a charge of 0, so that state is left out.", "At a charge of −1 the extra electrons spread widely from each of the search's usual starting structures that settled in PBEsol, whose conduction band lies too low. So three distorted starting structures were relaxed again at a k-point where that band lies 1.08 eV higher. None gave a settled structure with those electrons localised in the gap. A DX centre isn't ruled out.", "These further numbers aren't settled. A state at a charge of 0 isn't counted, since some of the charge is in a band. If it is counted, then by HSE06's own states, at +1 and 0, (+1/0) lies 0.58 eV inside the conduction band. The energy of so spread an electron depends on the cell. At its one k-point, the perfect crystal's lowest empty level lies 0.74 eV above the conduction-band bottom, and the electron gains up to 0.12 eV by exchange with itself.", "The remaining notes are on the crystal's structure and ground state.", "The ground state's band edges weren't searched for again with spin–orbit coupling, so its gap with that may be too wide."], "on_the_method": {"known_error": "This sort of defect wasn't checked systematically, but donors' levels deeper than 0.1 eV were 0.3 eV from measured ones on average, and anion vacancies' 0.5 eV."}}, "run_times": {"this_property": ["Our DFT code, r²SCAN single point, 2 runs (8 atoms): 11 s (72 k-points) and 13 s (256 k-points) on 4 vCPUs (Intel Xeon).", "Our DFT code, HSE06 single point with band energies (8 atoms, 72 k-points, bands at 2 k-points): 33 s on 16 vCPUs (Intel Xeon).", "Our DFT code, r²SCAN single point with band energies (8 atoms, 128 k-points, bands at 4 k-points): 14 s on 4 vCPUs (Intel Xeon).", "Our DFT code, r²SCAN DFPT Γ-point phonons, permittivity and Born charges with their ground state (8 atoms, 100 k-points, 400-point k-mesh for the field's response in a reduced basis, 1,176-point k-mesh for the sum of the electric susceptibility): 80 s on 16 vCPUs (AMD EPYC).", "pydefect, finite-size charge corrections, 8 runs: 1 to 2 s each on 4 vCPUs (AMD EPYC), summing to 13 s.", "Its runs, timed or not, include those on the perfect crystal, and the semilocal search for the defect's structures."]}}